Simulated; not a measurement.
{"series": "Loss of L from Ti(OMe)4L as a neutral molecule, in the gas", "what_changes": "the ligand L", "about": "These values are gathered from the members' own records, and the series may have further members that aren't given here. A pair of members is compared in the methods that have both. The methods disagree on it if two put it in opposite orders, each by more than any stated margin, and it's otherwise too close to tell if one is within that margin. Signs are counted likewise. A percentage is null where the mean size is within the margin. Agreement between methods doesn't show that they're right.", "quantities": [{"quantity": "the reaction's enthalpy at 298 K, in kJ/mol", "methods_and_checks": ["Single points, in Gaussian bases, on PBE0-D3(BJ) structures, with shared vibrational and spin–orbit terms. CCSD(T) is in a triple-zeta basis, with MP2's correction to quadruple zeta. A member may never have been made. The check that follows covers only the members that are marked as within it. On 25 measured binding enthalpies of neutral ligands (mostly CO on transition metals, and amines and ethers on group 13), ωB97M-V is off by a mean of 13 kJ/mol (12%), and misses the marks that were set beforehand."], "members": [{"member": "Ti(OMe)4(C2H4) (L = C2H4, ethylene)", "note": "In the lowest form found, C2H4 is only loosely held, over 1.3 times the sum of the covalent radii from the centre.", "ωB97M-V": 9.3, "PBE0-D3(BJ)": 10.6, "r²SCAN-D4": 8.9, "ωB97M(2)": 9.1, "CCSD(T)": 11.5}, {"member": "Ti(OMe)4(CO) (L = CO, carbonyl)", "note": "In the lowest form found, CO is only loosely held, over 1.3 times the sum of the covalent radii from the centre.", "ωB97M-V": 6.6, "PBE0-D3(BJ)": 7.5, "r²SCAN-D4": 6.6, "ωB97M(2)": 5.7, "CCSD(T)": 6.9}, {"member": "Ti(OMe)4(PH3) (L = PH3, phosphine)", "note": "In the lowest form found, PH3 is only loosely held, over 1.3 times the sum of the covalent radii from the centre.", "ωB97M-V": 10.8, "PBE0-D3(BJ)": 11.0, "r²SCAN-D4": 9.9, "ωB97M(2)": 9.6, "CCSD(T)": 11.0}, {"member": "Ti(OMe)4(PMe3) (L = PMe3, trimethylphosphine)", "ωB97M-V": 34.1, "PBE0-D3(BJ)": 38.0, "r²SCAN-D4": 36.3, "ωB97M(2)": 37.7, "CCSD(T)": 41.1}, {"member": "Ti(OMe)4(AsH3) (L = AsH3, arsine)", "note": "In the lowest form found, AsH3 is only loosely held, over 1.3 times the sum of the covalent radii from the centre.", "ωB97M-V": 11.0, "PBE0-D3(BJ)": 11.6, "r²SCAN-D4": 9.7, "ωB97M(2)": 10.3, "CCSD(T)": 12.5}, {"member": "Ti(OMe)4(NH3) (L = NH3, ammine)", "ωB97M-V": 42.9, "PBE0-D3(BJ)": 39.0, "r²SCAN-D4": 42.3, "ωB97M(2)": 44.0, "CCSD(T)": 49.6}, {"member": "Ti(OMe)4(NH2Me) (L = NH2Me, methylamine)", "ωB97M-V": 56.6, "PBE0-D3(BJ)": 52.1, "r²SCAN-D4": 56.3, "ωB97M(2)": 59.2, "CCSD(T)": 65.6}, {"member": "Ti(OMe)4(NHMe2) (L = NHMe2, dimethylamine)", "ωB97M-V": 61.8, "PBE0-D3(BJ)": 55.1, "r²SCAN-D4": 60.1, "ωB97M(2)": 64.4, "CCSD(T)": 72.0}, {"member": "Ti(OMe)4(NMe3) (L = NMe3, trimethylamine)", "ωB97M-V": 63.3, "PBE0-D3(BJ)": 54.0, "r²SCAN-D4": 59.7, "ωB97M(2)": 66.6, "CCSD(T)": 75.2}, {"member": "Ti(OMe)4(py) (L = py, pyridine)", "ωB97M-V": 52.3, "PBE0-D3(BJ)": 47.6, "r²SCAN-D4": 52.2, "ωB97M(2)": 55.8, "CCSD(T)": 60.8}, {"member": "Ti(OMe)4(NCMe) (L = NCMe, acetonitrile)", "note": "In the lowest form found, NCMe is only loosely held, over 1.3 times the sum of the covalent radii from the centre.", "ωB97M-V": 22.4, "PBE0-D3(BJ)": 23.0, "r²SCAN-D4": 21.7, "ωB97M(2)": 22.5, "CCSD(T)": 24.9}, {"member": "Ti(OMe)4(OH2) (L = OH2, aqua)", "ωB97M-V": 36.0, "PBE0-D3(BJ)": 30.5, "r²SCAN-D4": 37.6, "ωB97M(2)": 36.9, "CCSD(T)": 39.2}, {"member": "Ti(OMe)4(OMe2) (L = OMe2, dimethyl ether)", "ωB97M-V": 38.7, "PBE0-D3(BJ)": 29.2, "r²SCAN-D4": 37.3, "ωB97M(2)": 40.3, "CCSD(T)": 46.1}, {"member": "Ti(OMe)4(thf) (L = thf, tetrahydrofuran)", "ωB97M-V": 45.0, "PBE0-D3(BJ)": 34.8, "r²SCAN-D4": 42.2, "ωB97M(2)": 46.2, "CCSD(T)": 52.8}, {"member": "Ti(OMe)4(SMe2) (L = SMe2, dimethyl sulfide)", "ωB97M-V": 31.9, "PBE0-D3(BJ)": 31.1, "r²SCAN-D4": 33.6, "ωB97M(2)": 34.8, "CCSD(T)": 37.6}], "agreement": {"margin": 4.0, "all methods": {"on_each_member's_sign": {"agree": 15, "disagree": 0}, "on_each_pair's_order": {"agree": 84, "disagree": 1, "too_close_to_tell": 20}}, "PBE0-D3(BJ) against ωB97M-V": {"on_each_member's_sign": {"agree": 15, "disagree": 0}, "on_each_pair's_order": {"agree": 87, "disagree": 1, "too_close_to_tell": 17}, "mean_difference": -3.17, "mean_absolute_difference_as_percent_of_the_mean_size": 12.0, "mean_absolute_difference_in_changes_between_members_as_percent_of_their_mean_size": 22.9}, "r²SCAN-D4 against ωB97M-V": {"on_each_member's_sign": {"agree": 15, "disagree": 0}, "on_each_pair's_order": {"agree": 89, "disagree": 0, "too_close_to_tell": 16}, "mean_difference": -0.553, "mean_absolute_difference_as_percent_of_the_mean_size": 3.7, "mean_absolute_difference_in_changes_between_members_as_percent_of_their_mean_size": 7.9}, "ωB97M(2) against ωB97M-V": {"on_each_member's_sign": {"agree": 15, "disagree": 0}, "on_each_pair's_order": {"agree": 91, "disagree": 0, "too_close_to_tell": 14}, "mean_difference": 1.36, "mean_absolute_difference_as_percent_of_the_mean_size": 5.1, "mean_absolute_difference_in_changes_between_members_as_percent_of_their_mean_size": 8.6}, "CCSD(T) against ωB97M-V": {"on_each_member's_sign": {"agree": 15, "disagree": 0}, "on_each_pair's_order": {"agree": 94, "disagree": 0, "too_close_to_tell": 11}, "mean_difference": 5.61, "mean_absolute_difference_as_percent_of_the_mean_size": 16.1, "mean_absolute_difference_in_changes_between_members_as_percent_of_their_mean_size": 19.1}}}, {"quantity": "the length of the bond that breaks, in Å", "methods_and_checks": ["Relaxed in PBE0-D3(BJ), in the DFT code. On 33 measured gas-phase bond lengths, PBE0-D3(BJ) is off by a mean of 0.009 Å (0.5%), and passes the marks that were set beforehand."], "members": [{"member": "Ti(OMe)4(PMe3) (L = PMe3, trimethylphosphine)", "PBE0-D3(BJ)": 2.76}, {"member": "Ti(OMe)4(NH3) (L = NH3, ammine)", "PBE0-D3(BJ)": 2.296}, {"member": "Ti(OMe)4(NH2Me) (L = NH2Me, methylamine)", "PBE0-D3(BJ)": 2.287}, {"member": "Ti(OMe)4(NHMe2) (L = NHMe2, dimethylamine)", "PBE0-D3(BJ)": 2.33}, {"member": "Ti(OMe)4(NMe3) (L = NMe3, trimethylamine)", "PBE0-D3(BJ)": 2.377}, {"member": "Ti(OMe)4(py) (L = py, pyridine)", "PBE0-D3(BJ)": 2.362}, {"member": "Ti(OMe)4(OH2) (L = OH2, aqua)", "PBE0-D3(BJ)": 2.386}, {"member": "Ti(OMe)4(OMe2) (L = OMe2, dimethyl ether)", "PBE0-D3(BJ)": 2.376}, {"member": "Ti(OMe)4(thf) (L = thf, tetrahydrofuran)", "PBE0-D3(BJ)": 2.356}, {"member": "Ti(OMe)4(SMe2) (L = SMe2, dimethyl sulfide)", "PBE0-D3(BJ)": 2.823}]}]}